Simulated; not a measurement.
{"formula": "Bi2NiPtO6", "space_group": "R3", "property": "surface energy and band edges", "of": {"face": "(0 0 0 1)", "terminations": ["Bi, with 3 O at 0.51 Å beneath it as cut", "Ni, with 3 O at 0.91 Å beneath it as cut"]}, "method": {"name": "r²SCAN+U (U = 2.4 eV on Ni) on a slab", "program": "dft"}, "notes": ["The cut breaks 10.9 Bi–O (2.37 Å) and 10.9 Ni–O (2.11 Å) bonds per nm², for the two new faces together.", "The slab's two sides differ, so its energy and stress are their means, and any pair of numbers is in the order of the terminations.", "With a U, the d or f electrons at a face may have several states, and no other was sought.", "The slab is bare and stoichiometric. A learned potential (PET-OMat) chose its cut.", "The values leave out spin–orbit coupling.", "The remaining notes are on the crystal's structure and ground state.", "In our tests on oxides of divalent Mn or Ni, the gap in r²SCAN with a U was mostly too narrow, by up to 1.8 eV.", "r²SCAN+U can choose the wrong magnetic order, or give one to a crystal that really has none."], "caution": "Some of these results are doubtful; see the notes after them.", "structure": {"cell": {"a": 5.645, "c": 13.647}, "sites": [["Bi", "3a", 0, 0, 0], ["Bi", "3a", 0, 0, 0.4953], ["Ni", "3a", 0, 0, 0.2259], ["Pt", "3a", 0, 0, 0.7185], ["O", "9b", 0.097, 0.3536, 0.791], ["O", "9b", 0.0997, 0.7386, 0.2922]], "relaxed_in": "r²SCAN+U (U = 2.4 eV on Ni)", "starting_structure": "a calculated one from the Alexandria database", "slab": {"atoms": 100, "thickness_A": 22.7, "surface_cell": {"a": 5.65, "b": 9.78, "gamma": 90.0}}}, "values": {"mean_surface_energy_J_per_m2": null, "ionisation_energy_eV": null, "electron_affinity_eV": null}, "ground_state": {"method": "r²SCAN+U", "program": "dft", "energy_above_hull_meV_per_atom": 49, "magnetic_order": "antiferromagnetic"}, "notes_on_the_results": {"notes": ["As cut, the slab has an electric field inside, from a polar cut or from charge that passes between its sides, and it wasn't relaxed. Another termination of this face needn't have one. Such a field tilts a slab's levels, and makes its energy depend on its thickness. So its figures are unreliable, and none is given as a value."], "on_the_method": {"known_error": "None applies, since it gives no value."}}, "run_times": {"this_property": ["The learned potential PET-OMat, first guess at the structure, which DFT may not use (20 atoms): 11 s on 4 vCPUs (AMD EPYC).", "The learned potential PET-OMat, screening and relaxations of candidate slabs, 8 runs: from 9 s (at most 96 atoms) to 5.8 min (at most 196 atoms, 4 faces) on 16 vCPUs (AMD EPYC), summing to 19 min.", "r²SCAN+U single point, 29 runs (spin-polarised): from 13 s (20 atoms, 56 k-points) to 30 min (60 atoms, 100 k-points, cell with vacuum) on 16 vCPUs, summing to 3.6 h.", "r²SCAN+U single point, 7 runs (spin-polarised, cell with vacuum): from 18 min to 29 min (both of those: 100 atoms, 60 k-points) on 32 vCPUs (Intel Xeon), summing to 2.6 h.", "r²SCAN+U relaxation in a fixed cell, 5 runs (spin-polarised, cell with vacuum): from 1.8 min (100 atoms, 4 k-points, 6 steps) to 25 min (100 atoms, 28 k-points, 11 steps) on 16 vCPUs, summing to 56 min.", "r²SCAN+U relaxation in a fixed cell (160 atoms, 16 k-points, spin-polarised, cell with vacuum, 6 steps): 20 min on 32 vCPUs (Intel Xeon).", "r²SCAN+U single point with band energies (160 atoms, 30 k-points, bands at 14 k-points, spin-polarised, cell with vacuum): 29 min on 32 vCPUs (Intel Xeon).", "r²SCAN+U single point with band energies (20 atoms, 32 k-points, bands at 1 k-point, spin-polarised): 15 s on 16 vCPUs (Intel Xeon).", "HSE06 single point, 2 runs (spin-polarised): 53 s (20 atoms, 32 k-points) and 24 min (60 atoms, 12 k-points, cell with vacuum) on 16 vCPUs.", "HSE06 single point, out of memory (100 atoms, 6 k-points, spin-polarised, cell with vacuum): 69 s on 16 vCPUs (Intel Xeon).", "Together these used 195 vCPU-hours.", "These runs were for 8 cuts of its faces together."]}}